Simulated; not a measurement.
{"formula": "LiCaSnN", "space_group": "I4mm", "property": "optical response and colour of a metal", "method": {"name": "r²SCAN", "program": "dft", "known_error": "In our tests on 21 metals, its reflectance near 633 nm missed the measured one by 4 percentage points in the median, but by 19 to 28 in copper, TiN and AuAl₂, and in an earlier test by 38 in VN."}, "notes": ["The spectrum is that of independent particles, without local fields or spin–orbit coupling. The free electrons' damping isn't calculated, but taken as 0.1 eV. The transitions between bands are smeared by 0.1 eV, and their lifetimes, which would smooth peaks and dips, are left out.", "The lowest plasmon is taken as the first energy at which ε₁ rises through zero with an ε₂ under 2, or under 5 if that zero is sharp. The strongest peak of energy loss can lie far higher."], "values": {"unscreened_plasma_energy_of_free_electrons_eV": 4.94, "least_unscreened_plasma_energy_over_polarisations_eV": 2.02, "polarisation_of_plasmon_and_onset": "across c", "lowest_plasmon_eV": 2.36, "interband_onset_eV": null, "width_of_clear_window_above_plasmon_eV": 0.0, "reflectance_percent": {"450 nm": 36, "550 nm": 37, "633 nm": 54, "650 nm": 55}, "permittivity_at_633_nm": {"ε1": -0.25, "ε2": 2.9}, "dip_in_reflectance": {"wavelength_nm": 520, "reflectance_percent": 28}, "interband_ε2": {"0.5 eV": 17, "0.75 eV": 14, "1 eV": 11, "1.25 eV": 5.2, "1.5 eV": 3.2, "2 eV": 2.5, "3 eV": 7.5, "5 eV": 6.3}, "plasmonic_quality_−ε1/ε2_at_633_nm": 0.09, "colour_CIELAB": {"L*": 69, "a*": 16, "b*": 6, "C*": 17}, "sunlight_absorbed_by_an_opaque_piece_percent": 46, "daylight_through_a_10_nm_film_percent": 58, "width_of_hyperbolic_range_eV": 1.38, "absorption_of_a_small_sphere_in_water_um2_per_um3": {"400 to 700 nm": 30, "700 to 1350 nm": 4.7}, "mean_interband_ε2_from_800_to_2500_nm": 9.9}, "structure": {"cell": {"a": 3.56, "c": 11.003}, "sites": [["Li", "2a", 0, 0, 0], ["Ca", "2a", 0, 0, 0.3292], ["Sn", "2a", 0, 0, 0.6357], ["N", "2a", 0, 0, 0.8255]], "relaxed_in": "r²SCAN", "starting_structure": "a calculated one from the Alexandria database"}, "ground_state": {"method": "r²SCAN", "program": "dft", "energy_above_hull_meV_per_atom": 0, "magnetic_order": "none"}, "notes_on_the_results": {"notes": ["A reflectance is a flat surface's at normal incidence, and the colour is that of its mirror reflection in daylight. They and ε are means over polarisations. The film is free-standing, and the sunlight is AM1.5G. The sphere is far smaller than the wavelength, and a value for a range is a mean over photon energy. The dip is the lowest clear local minimum from 390 to 750 nm, and its place is only rough.", "The crystal is so anisotropic that the film is calculated from the whole tensor of ε, and not from its mean. The film's value is the daylight that passes through flat grains which are much wider than the wavelength, averaged over all their orientations, for unpolarised light that falls face on. A single crystal 10 nm thick would pass 51 to 68%, depending on its orientation. A film whose grains are far smaller than its thickness would pass 57%, by Bruggeman's effective medium. We haven't tested either model of the grains against a measured film, and grains of a size between them can give a value outside both.", "The free electrons' plasma energy is 4.94 eV (5.9 across c and 2.0 along c). The plasmon is given for light polarised across c, where the crystal conducts best. With the transitions between bands, the lowest plasmon lies at 2.36 eV, where that polarisation's ε₁ rises through zero and ε₂, with the free electrons' part, is 3.4. With such a loss a zero counts only if its width is under a fifth of its energy, and this one's width is 0.46 eV. By axis, the lowest plasmons are: 2.36 eV across c and none under 8 eV (a zero at 0.63 eV is too damped) along c.", "Up to 8 eV, the mean ε₂ of the transitions between bands has local peaks of 17 at 0.6 eV, 8.0 at 2.7 eV and 6.9 at 4.8 eV. For light polarised across c, the ε₂ of the transitions between bands is already over 1 at 0.3 eV, the lowest energy that is looked at, so no onset is given. It is over 1 at the plasmon, so no clear window, in which it would stay under 1, opens there.", "At 633 nm, by axis, ε is −5.4 + 3.6i across c and 10 + 1.5i along c. Depending on the polarisation, it reflects 67% across c and 27% along c, a contrast of 40 points.", "Between 0.5 and 5 eV, a small sphere of it in water absorbs with its most prominent peak at 2.14 eV, where its cross-section for each volume is 49 μm² per μm³ and ε is −3.1 + 3.1i for the polarisation that absorbs most. The sphere's plasmon needs ε₁ near −3.5 and a small ε₂.", "From 0.76 eV to 2.14 eV the crystal is hyperbolic: ε₁ is negative for one polarisation and positive for another, and in both larger in size than ε₂. The loss matters least at 1.40 eV, where ε is −17 + 6.0i across c and 7.4 + 1.9i along c. Its lower end is set by the positive ε₁, and just beyond it ε is 3.0 + 3.1i along c. Its upper end is set by the negative ε₁, and just beyond it ε is −3.0 + 3.1i across c."]}, "run_times": {"this_property": ["r²SCAN single point with independent-particle optics (4 atoms, 864 k-points, 44 bands, k·p interpolation between the k-points): 36 s on 4 vCPUs (Intel Xeon)."]}}